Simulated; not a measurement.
{"formula": "Li5Ti2V5O12", "space_group": "P1", "property": "electric field gradients and quadrupole couplings", "method": {"name": "r²SCAN+U (U = 1.4 eV on Ti and 1 eV on V)", "program": "dft", "known_error": "In our tests on 74 crystals, none a known magnet or with a U, 83 quadrupole couplings lay typically 10% from the measured ones, but small ones can be far off, and in four salts with nearly degenerate d orbitals Fe's Mössbauer splittings were mostly 1.6 to 3 times too large."}, "notes": ["The gradients are for atoms at rest. Vzz is the tensor's principal value of largest size. A coupling is the size of eQVzz/h, for the isotope's tabulated quadrupole moment Q (Stone, IAEA, INDC(NDS)-0833, 2021). A site's number counts its element's sites in the structure's order.", "The gradients are those of the magnetic state, whose order, uneven filling of the orbitals or slight distortion can give a site a gradient or an asymmetry that the structure's symmetry forbids. Where it makes a site's atoms differ, the largest is given. An NQR line leaves out the hyperfine field of that order, which would split it.", "The remaining notes are on the crystal's structure and ground state.", "In our tests on oxides, the gap in r²SCAN with a U missed measured ones by 0.5 eV on average, and was about as often too wide as too narrow.", "r²SCAN+U can choose the wrong magnetic order, or give one to a crystal that really has none.", "With a U, an order of the d orbitals can distort a crystal far more than it really does."], "caution": "Some of these results are doubtful; see the notes after them.", "structure": {"cell": {"a": 5.07, "b": 5.115, "c": 9.84, "alpha": 84.71, "beta": 78.65, "gamma": 60.68}, "sites": [["Li", "1a", 0, 0, 0], ["Li", "1a", 0.0926, 0.3151, 0.7564], ["Li", "1a", 0.3273, 0.3178, 0.9998], ["Li", "1a", 0.4846, 0.0127, 0.5169], ["Li", "1a", 0.8251, 0.3403, 0.514], ["Ti", "1a", 0.4161, 0.6534, 0.7613], ["Ti", "1a", 0.9077, 0.6665, 0.256], ["V", "1a", 0.1515, 0.6692, 0.5149], ["V", "1a", 0.2388, 0.0038, 0.2623], ["V", "1a", 0.5791, 0.3244, 0.2553], ["V", "1a", 0.6715, 0.6537, 0.9995], ["V", "1a", 0.7544, 0.9934, 0.7539], ["O", "1a", 0.0535, 0.6641, 0.8748], ["O", "1a", 0.1399, 0.9761, 0.6384], ["O", "1a", 0.1808, 0.3548, 0.3823], ["O", "1a", 0.276, 0.6671, 0.1386], ["O", "1a", 0.3833, 0.9779, 0.8741], ["O", "1a", 0.4578, 0.3477, 0.6376], ["O", "1a", 0.5402, 0.6606, 0.3785], ["O", "1a", 0.6363, 0.9757, 0.1343], ["O", "1a", 0.6924, 0.3318, 0.8743], ["O", "1a", 0.7778, 0.6673, 0.6408], ["O", "1a", 0.8607, 0.9809, 0.3807], ["O", "1a", 0.9589, 0.3432, 0.1355]], "relaxed_in": "r²SCAN+U (U = 1.4 eV on Ti and 1 eV on V)", "starting_structure": "a calculated one from the Materials Project"}, "values": {"sites": {"Li1": {"Vzz_1e21_V_per_m2": -0.055, "asymmetry": 0.25, "isotope": "7Li", "quadrupole_coupling_size_MHz": 0.053, "highest_NQR_line_MHz": 0.027}, "Li2": {"Vzz_1e21_V_per_m2": -0.026, "asymmetry": 0.92, "isotope": "7Li", "quadrupole_coupling_size_MHz": 0.025, "highest_NQR_line_MHz": 0.014}, "Li3": {"Vzz_1e21_V_per_m2": -0.086, "asymmetry": 0.26, "isotope": "7Li", "quadrupole_coupling_size_MHz": 0.083, "highest_NQR_line_MHz": 0.042}, "Li4": {"Vzz_1e21_V_per_m2": -0.105, "asymmetry": 0.41, "isotope": "7Li", "quadrupole_coupling_size_MHz": 0.102, "highest_NQR_line_MHz": 0.052}, "Li5": {"Vzz_1e21_V_per_m2": -0.123, "asymmetry": 0.12, "isotope": "7Li", "quadrupole_coupling_size_MHz": 0.119, "highest_NQR_line_MHz": 0.059}, "Ti1": {"Vzz_1e21_V_per_m2": 1.45, "asymmetry": 0.31, "isotope": "49Ti", "quadrupole_coupling_size_MHz": 8.65, "highest_NQR_line_MHz": 1.83}, "Ti2": {"Vzz_1e21_V_per_m2": -1.4, "asymmetry": 0.45, "isotope": "49Ti", "quadrupole_coupling_size_MHz": 8.37, "highest_NQR_line_MHz": 1.76}, "V1": {"Vzz_1e21_V_per_m2": -2.94, "asymmetry": 0.68, "Vzz_axis": "towards a neighbouring O", "isotope": "51V", "quadrupole_coupling_size_MHz": 3.7, "highest_NQR_line_MHz": 0.754}, "V2": {"Vzz_1e21_V_per_m2": -0.87, "asymmetry": 0.25, "Vzz_axis": "towards a neighbouring O", "isotope": "51V", "quadrupole_coupling_size_MHz": 1.09, "highest_NQR_line_MHz": 0.233}, "V3": {"Vzz_1e21_V_per_m2": -0.77, "asymmetry": 0.22, "Vzz_axis": "towards a neighbouring O", "isotope": "51V", "quadrupole_coupling_size_MHz": 0.971, "highest_NQR_line_MHz": 0.207}, "V4": {"Vzz_1e21_V_per_m2": -0.38, "asymmetry": 0.27, "Vzz_axis": "at 65° to its shortest bond (to O)", "isotope": "51V", "quadrupole_coupling_size_MHz": 0.476, "highest_NQR_line_MHz": 0.101}, "V5": {"Vzz_1e21_V_per_m2": -4.21, "asymmetry": 0.44, "Vzz_axis": "towards a neighbouring O", "isotope": "51V", "quadrupole_coupling_size_MHz": 5.29, "highest_NQR_line_MHz": 1.11}, "O1": {"Vzz_1e21_V_per_m2": -2.79, "asymmetry": 0.05, "isotope": "17O", "quadrupole_coupling_size_MHz": 1.73, "highest_NQR_line_MHz": 0.518}, "O2": {"Vzz_1e21_V_per_m2": -1.4, "asymmetry": 0.6, "isotope": "17O", "quadrupole_coupling_size_MHz": 0.865, "highest_NQR_line_MHz": 0.245}, "O3": {"Vzz_1e21_V_per_m2": 1.77, "asymmetry": 0.44, "isotope": "17O", "quadrupole_coupling_size_MHz": 1.09, "highest_NQR_line_MHz": 0.317}, "O4": {"Vzz_1e21_V_per_m2": 1.03, "asymmetry": 0.93, "isotope": "17O", "quadrupole_coupling_size_MHz": 0.637, "highest_NQR_line_MHz": 0.17}, "O5": {"Vzz_1e21_V_per_m2": -0.68, "asymmetry": 0.78, "isotope": "17O", "quadrupole_coupling_size_MHz": 0.419, "highest_NQR_line_MHz": 0.115}, "O6": {"Vzz_1e21_V_per_m2": 3.98, "asymmetry": 0.75, "isotope": "17O", "quadrupole_coupling_size_MHz": 2.47, "highest_NQR_line_MHz": 0.68}, "O7": {"Vzz_1e21_V_per_m2": 1.23, "asymmetry": 0.9, "isotope": "17O", "quadrupole_coupling_size_MHz": 0.76, "highest_NQR_line_MHz": 0.204}, "O8": {"Vzz_1e21_V_per_m2": 1.79, "asymmetry": 0.32, "isotope": "17O", "quadrupole_coupling_size_MHz": 1.11, "highest_NQR_line_MHz": 0.325}, "O9": {"Vzz_1e21_V_per_m2": 3.0, "asymmetry": 0.76, "isotope": "17O", "quadrupole_coupling_size_MHz": 1.86, "highest_NQR_line_MHz": 0.511}, "O10": {"Vzz_1e21_V_per_m2": -3.72, "asymmetry": 0.38, "isotope": "17O", "quadrupole_coupling_size_MHz": 2.3, "highest_NQR_line_MHz": 0.673}, "O11": {"Vzz_1e21_V_per_m2": 2.31, "asymmetry": 0.35, "isotope": "17O", "quadrupole_coupling_size_MHz": 1.43, "highest_NQR_line_MHz": 0.419}, "O12": {"Vzz_1e21_V_per_m2": 2.04, "asymmetry": 0.3, "isotope": "17O", "quadrupole_coupling_size_MHz": 1.26, "highest_NQR_line_MHz": 0.373}}}, "ground_state": {"method": "r²SCAN+U", "program": "dft", "energy_above_hull_meV_per_atom": 3, "magnetic_order": "ferrimagnetic"}, "notes_on_the_results": {"notes": ["By Löwdin's projections, V1's d orbitals hold 3.51 electrons, and dxy + dx²−y² − (dxz + dyz)/2 − dz² is −0.25, with z along the axis of Vzz; V2's d orbitals hold 3.63 electrons, and dxy + dx²−y² − (dxz + dyz)/2 − dz² is −0.03, with z along the axis of Vzz; V5's d orbitals hold 3.46 electrons, and dxy + dx²−y² − (dxz + dyz)/2 − dz² is −0.41, with z along the axis of Vzz. These counts move charge from anions to cations, so they compare only between sites with like neighbours, and to about 0.03 electron. A positive imbalance makes Vzz more positive, but uneven p orbitals, which aren't counted, often outweigh it.", "Where the asymmetry is near 1, Vzz's sign and axis say little.", "The remaining notes are on the crystal's structure and ground state.", "The crystal's relaxation began in space group C2 with 24 atoms in the primitive cell, and didn't keep that symmetry.", "The electrons with a U may settle in several states, and this is the lowest that a search found in this cell."]}, "run_times": {"this_property": ["r²SCAN+U single point with electric field gradients (24 atoms, 192 k-points, spin-polarised): 2.2 min on 16 vCPUs (Intel Xeon).", "r²SCAN+U single point (24 atoms, 192 k-points, spin-polarised): 2.3 min on 16 vCPUs (Intel Xeon).", "Together these used 71 vCPU-minutes."]}}